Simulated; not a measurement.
{"formula": "BaSn3As3", "space_group": "R-3", "property": "optical response and colour of a metal", "method": {"name": "r²SCAN+rVV10", "program": "dft", "known_error": "In our tests on 21 metals, its reflectance near 633 nm missed the measured one by 4 percentage points in the median, but by 19 to 28 in copper, TiN and AuAl₂, and in an earlier test by 38 in VN."}, "notes": ["The spectrum is that of independent particles, without local fields or spin–orbit coupling. The free electrons' damping isn't calculated, but taken as 0.1 eV. The transitions between bands are smeared by 0.1 eV, and their lifetimes, which would smooth peaks and dips, are left out.", "A reflectance is a flat surface's at normal incidence, and the colour is that of its mirror reflection in daylight. They and ε are means over polarisations. The film is free-standing and has that mean ε, and the sunlight is AM1.5G. The sphere is far smaller than the wavelength, and a value for a range is a mean over photon energy.", "Local fields would change ε most for light polarised perpendicular to its layers.", "The lowest plasmon is taken as the first energy at which ε₁ rises through zero with an ε₂ under 2, or under 5 if that zero is sharp. The strongest peak of energy loss can lie far higher. Over 8 eV ε₁ often grazes zero, so the plasmon can be many eV wide, and another zero could have counted. Its energy hasn't been tested against measurement."], "values": {"unscreened_plasma_energy_of_free_electrons_eV": 1.84, "least_unscreened_plasma_energy_over_polarisations_eV": 0.68, "polarisation_of_plasmon_and_onset": "across c", "lowest_plasmon_eV": 12.6, "interband_onset_eV": null, "reflectance_percent": {"450 nm": 42, "550 nm": 38, "633 nm": 32, "650 nm": 32}, "permittivity_at_633_nm": {"ε1": 12, "ε2": 5.1}, "interband_ε2": {"0.5 eV": 9.2, "0.75 eV": 9.3, "1 eV": 11, "1.25 eV": 5.5, "1.5 eV": 6.3, "2 eV": 5.0, "3 eV": 13, "5 eV": 9.3}, "colour_CIELAB": {"L*": 68, "a*": -5, "b*": -5, "C*": 7}, "sunlight_absorbed_by_an_opaque_piece_percent": 63, "daylight_through_a_10_nm_film_percent": 41, "width_of_hyperbolic_range_eV": 0.16, "absorption_of_a_small_sphere_in_water_um2_per_um3": {"400 to 700 nm": 6.4, "700 to 1350 nm": 4.5}, "mean_interband_ε2_from_800_to_2500_nm": 8.2}, "structure": {"cell": {"a": 6.989, "c": 30.48}, "sites": [["Ba", "6c", 0, 0, 0.1668], ["Sn", "18f", 0.0005, 0.339, 0.3805], ["As", "18f", 0.0005, 0.3261, 0.574]], "relaxed_in": "r²SCAN+rVV10", "starting_structure": "a calculated one from the Alexandria database"}, "ground_state": {"method": "r²SCAN+rVV10", "program": "dft", "energy_above_hull_meV_per_atom": 81, "magnetic_order": "none"}, "notes_on_the_results": {"notes": ["The free electrons' plasma energy is 1.84 eV (2.2 across c and 0.7 along c). The plasmon is given for light polarised across c, where the crystal conducts best. That polarisation's ε₁ first rises through zero at 0.64 eV, but with an ε₂ of 8.0 that is too damped to count as a plasmon. The lowest zero that is sharp, or has little loss, is the plasmon at 12.60 eV.", "Up to 8 eV, the mean ε₂ of the transitions between bands has a local peak of 24 at 3.7 eV. For light polarised across c, the ε₂ of the transitions between bands is already over 1 at 0.3 eV, the lowest energy that is looked at, so no onset is given. A clear window, in which it stays under 1 just above the plasmon, is looked for only where the plasmon lies under 5 eV.", "At 633 nm, depending on the polarisation, it reflects 31% across c and 35% along c, a contrast of 3 points by the unrounded values.", "Between 0.5 and 5 eV, a small sphere of it in water absorbs with its most prominent peak at 1.19 eV, where its cross-section for each volume is 5.3 μm² per μm³ and ε is 2.5 + 9.2i for the polarisation that absorbs most. By 5 eV that cross-section has risen further, to 51. The sphere's plasmon needs ε₁ near −3.5 and a small ε₂.", "From 0.3 eV, the lowest energy that is looked at, to 0.46 eV the crystal is hyperbolic: ε₁ is negative for one polarisation and positive for another, and in both larger in size than ε₂. The loss matters least at 0.36 eV, where ε is −30 + 25i across c and 24 + 9.1i along c. Its upper end is set by the negative ε₁, and just beyond it ε is −13 + 13i across c."]}, "run_times": {"this_property": ["r²SCAN+rVV10 single point with independent-particle optics (14 atoms, 196 k-points, 224 bands, k·p interpolation between the k-points): 43 s on 16 vCPUs (AMD EPYC)."]}}